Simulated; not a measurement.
{"formula": "SrTcO3", "space_group": "Imma", "property": "magnetic ground state among collinear orders", "method": {"name": "r²SCAN", "program": "dft", "known_error": "On insulators without a U in our tests, it told rightly whether a magnet has a net moment or is an antiferromagnet in 124 of 135, missed measured ordered moments by 0.4 μB on average, and gave an order to 9 of 22 that really have none. Its competing phases and elements may have used any of our builds. Put on one zero, their energies agreed within 0.13 meV per atom in nine of ten, but about one magnetic run in fifty ended in another state."}, "notes": ["The moments are spins alone, and a site's is that within a sphere whose radius is about 0.4 of its atom's shortest bond. That holds only a third to three quarters of a 4d or 5d ion's spin."], "caution": "Some of these results are doubtful; see the notes after them.", "values": {"magnetic_order": "antiferromagnetic", "kind_of_order_is_decided_in_this_method": true, "net_moment_μB_per_formula_unit": 0.0, "site_moments_μB": {"Tc": [1.49, -1.49]}, "list_of_orders": [{"order": "the ground state's order (spins opposed in all of the Tc–Tc pairs at 3.96 Å and all at 3.98 Å)", "energy_meV_per_magnetic_atom": -324}, {"order": "spins opposed in none of the Tc–Tc pairs at 3.96 Å and all at 3.98 Å", "energy_meV_per_magnetic_atom": -245}, {"order": "spins opposed in all of the Tc–Tc pairs at 3.96 Å and half at 3.98 Å", "energy_meV_per_magnetic_atom": -232}, {"order": "spins opposed in half of the Tc–Tc pairs at 3.96 Å and half at 3.98 Å", "energy_meV_per_magnetic_atom": -197}, {"order": "parallel spins", "energy_meV_per_magnetic_atom": 0}]}, "structure": {"cell": {"a": 5.577, "b": 7.88, "c": 5.632}, "sites": [["Sr", "4e", 0, 0.25, 0.497], ["Tc", "4a", 0, 0, 0], ["O", "4e", 0, 0.25, 0.9459], ["O", "8g", 0.25, 0.0284, 0.25]], "relaxed_in": "r²SCAN", "starting_structure": "a calculated one from the Materials Project"}, "ground_state": {"method": "r²SCAN", "program": "dft", "energy_above_hull_meV_per_atom": 0}, "notes_on_the_results": {"notes": ["By their coarse meshes of k-points, the list's energies can be several meV off.", "Spins are opposed in all of the Tc–Tc pairs at 3.94 Å and in all at 3.96 Å. The spins form alternating (011) layers, 2.3 Å apart. The pairs that O bridges at over 140° are Tc–O–Tc at 3.94 Å (162°) and 3.96 Å (167°), all opposed.", "This is the lowest state found from eight collinear starts. The list's distances and energies, per Tc, are from rougher runs with fewer k-points, on the structure relaxed from parallel spins. With the two compared states relaxed and with the full k-points, this state lies 360 meV per Tc below parallel spins. The list leaves out further states, from −133 up. In the list, the state at 0 is a metal.", "Without a U, the gap in r²SCAN of a compound with moments on an open d shell can be several times too narrow."]}}